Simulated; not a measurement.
{"formula": "NbVPd4", "space_group": "Pmmm", "property": "orbital make-up of the electronic states", "method": {"name": "r²SCAN, with Löwdin's projections of the states", "program": "our DFT code", "known_error": "In our tests on 61 crystals, our DFT code and VASP agreed within 0.05 eV on a centre and 1 point on a share nine times in ten, but another choice of orbitals often changes a share by 10 to 60% of itself, and typically moves a centre by 0.1 eV, or by 0.3 for an early metal's d and 0.7 for a metal's p."}, "notes": ["Our DFT code projects the states on free atoms' orbitals, made orthogonal by Löwdin's method, and our own script averages over energy, so counts and shares are approximate.", "A shell's centre is the mean energy of the middle 80% of its filled states, over all its element's atoms, and its marks are the means around their 10% and 90% points. Its count includes its share of the bonds, so a formally empty shell has one too.", "Energies are from the Fermi level, and states are counted down to −12 eV, or −17 for Nb 4d and V 3d. A shell may have gaps between its marks, so its centre is a mean and needn't be a level. Weight in a distant band can pull a mark far out, and the centre too.", "Densities of states are of both spins, and are converged to about 5%, except beside narrow peaks and in dips. Those at the Fermi level are averaged over about 0.1 eV, so beside a steep edge they take in its tail.", "The rest of the states lies in shells that aren't named, such as most elements' outer s, or in no orbital, as between the atoms. Most metals' empty p shells aren't projected on, so their neighbours' counts and shares take in part of that weight.", "The remaining notes are on the crystal's structure and ground state.", "r²SCAN can give a metal moments that are too large, or that the real one lacks, and can choose the wrong order."], "values": {"filled_shells": {"Nb 4d": {"electrons_per_atom": 4.1, "centre_eV": -2.63, "lower_mark_eV": -5.3, "upper_mark_eV": -0.4}, "V 3d": {"electrons_per_atom": 3.7, "centre_eV": -1.65, "lower_mark_eV": -4.5, "upper_mark_eV": -0.3}, "Pd 4d": {"electrons_per_atom": 9.2, "centre_eV": -3.37, "lower_mark_eV": -5.1, "upper_mark_eV": -1.4}}, "states_at_the_fermi_level_per_eV_per_atom": 0.64, "mean_states_per_eV_per_atom_in_ranges_from_the_fermi_level": {"−1.5 to 0 eV": 0.97, "−0.3 to 0 eV": 0.65, "0 to 0.3 eV": 0.63, "0 to 1.5 eV": 0.69}, "shares_at_the_fermi_level_percent": {"V 3d": 32, "Pd 4d": 29, "Nb 4d": 25, "the rest": 14}, "states_at_the_fermi_level_per_eV_per_atom_of_its_element": {"Nb 4d": 0.97, "V 3d": 1.23, "Pd 4d": 0.28}}, "structure": {"cell": {"a": 2.792, "b": 3.881, "c": 8.33}, "sites": [["Nb", "1a", 0, 0, 0], ["V", "1h", 0.5, 0.5, 0.5], ["Pd", "2q", 0, 0, 0.3382], ["Pd", "2t", 0.5, 0.5, 0.1695]], "relaxed_in": "r²SCAN", "starting_structure": "a calculated one from the Open Quantum Materials Database"}, "ground_state": {"method": "r²SCAN", "program": "our DFT code", "energy_above_hull_meV_per_atom": 14, "magnetic_order": "antiferromagnetic"}, "notes_on_the_results": {"notes": ["Within 1.5 eV of the Fermi level the density of states, per eV and atom and averaged over about 0.1 eV, is highest (1.56) at −1.45 eV. Within 1.5 eV of the Fermi level it is lowest (0.49) at +1.40 eV."]}, "run_times": {"this_property": ["Our DFT code, r²SCAN single point with density of states (12 atoms, 320 k-points, 1,800-point k-mesh for the density of states, spin-polarised): 3.1 min on 16 vCPUs (Intel Xeon)."]}}